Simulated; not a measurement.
{"formula": "Ca2IrZn3", "space_group": "P6_3/mmc", "property": "electric field gradients and quadrupole couplings", "method": {"name": "r²SCAN", "program": "dft", "known_error": "These runs use's own PAW data, which differ from the ground state's."}, "notes": ["The gradients are for atoms at rest. Vzz is the tensor's principal value of largest size. A coupling is the size of eQVzz/h, for the isotope's tabulated quadrupole moment Q (Stone, IAEA, INDC(NDS)-0833, 2021).", "Spin–orbit coupling is left out, which can move the gradients at and beside Ir. In our tests it moved some heavy elements' by next to nothing, and Bi's in Bi₂Se₃ by over half."], "caution": "Some of these results are doubtful; see the notes after them.", "structure": {"cell": {"a": 5.362, "c": 8.932}, "sites": [["Ca", "4f", "1/3", "2/3", 0.052], ["Ir", "2a", 0, 0, 0], ["Zn", "6h", 0.8388, 0.6776, 0.25]], "relaxed_in": "r²SCAN", "starting_structure": "a calculated one from the Alexandria database"}, "values": {"sites": {"Ca": {"Vzz_1e21_V_per_m2": 1.47, "asymmetry": 0.0, "isotope": "43Ca", "quadrupole_coupling_size_MHz": 1.45, "highest_NQR_line_MHz": 0.31}, "Ir": {"Vzz_1e21_V_per_m2": -16.9, "asymmetry": 0.0, "Vzz_axis": "along c", "isotope": "191Ir", "quadrupole_coupling_size_MHz": 333, "highest_NQR_line_MHz": 166}, "Zn": {"Vzz_1e21_V_per_m2": 4.71, "asymmetry": 0.93, "isotope": "67Zn", "quadrupole_coupling_size_MHz": 13.9, "highest_NQR_line_MHz": 3.72}}}, "ground_state": {"method": "r²SCAN", "program": "dft", "energy_above_hull_meV_per_atom": 0, "magnetic_order": "none"}, "notes_on_the_results": {"notes": ["At Ir, a coarser mesh of k-points changes the gradient by 5%.", "By Löwdin's projections in the DFT code, Ir's d orbitals hold 8.48 electrons, and dxy + dx²−y² − (dxz + dyz)/2 − dz² is +0.03, with z along the axis of Vzz. These counts move charge from anions to cations, so they compare only between sites with like neighbours, and to about 0.03 electron. A positive imbalance makes Vzz more positive, but uneven p orbitals, which aren't counted, often outweigh it.", "The gradient at Ir is less sure than the known error says.", "At Ca and Zn, a coarser mesh of k-points may change the gradient by up to a quarter, or by 0.04 × 10²¹ V/m² where it is small.", "Where the asymmetry is near 1, Vzz's sign and axis say little."]}, "run_times": {"this_property": ["r²SCAN single point with electric field gradients (12 atoms, 1,008 k-points): 18 s on 4 vCPUs (Intel Xeon).", "r²SCAN single point with electric field gradients on a coarser k-mesh as a check (12 atoms, 486 k-points): 29 s on 4 vCPUs (Intel Xeon).", "r²SCAN single point (12 atoms, 486 k-points): 23 s on 4 vCPUs (AMD EPYC).", "Together these used 4.7 vCPU-minutes."]}}